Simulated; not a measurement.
{"series": "ZrO2 with n Ca on cation sites and 2n Ta on cation sites, in a cell of 32 formula units, stress-free", "what_changes": "the number n", "about": "These values are gathered from the members' own records, and the series may have further members that aren't given here. A pair of members is compared in the methods that have both. The methods disagree on it if two put it in opposite orders, each by more than any stated margin, and it's otherwise too close to tell if one is within that margin. Signs are counted likewise. A percentage is null where the mean size is within the margin. Agreement between methods doesn't show that they're right.", "quantities": [{"quantity": "the monoclinic (P2₁/c) phase's energy over the polar phase's, in meV per formula unit", "methods_and_checks": ["DFT, from structures that the learned potential PET-MAD proposed. Each semilocal functional has its own relaxations, and any other method is a single point on those of r²SCAN+rVV10. The nearest checks against measurements follow, for r²SCAN+rVV10. The tetragonal phase's energy over the monoclinic's at 0 K, against the heats of that change in hot HfO2 and ZrO2: 28% too high on 2 values (mark 30%); the change is 98% off. This missed our marks. Whether the dopants with which one lab found a high remanent polarisation (Y, La, Sr, Ba, Nd, Sm and Er) favour polar over monoclinic HfO2, at 6.25%, more than those with a low one (Al, Ga, In, Mg, Co and Ni): 42 of 42 pairs go the right way. This met our marks. The order within either group wasn't tested. Which way HfO2's phases move with more Y, Sr, Ba, Mg or Ce, against experiment: 5 of 6 go the right way. This met our marks. The wrong one is Mg's."], "members": [{"member": "n = 0 (Zr32O64)", "r²SCAN+rVV10": -34.2, "r²SCAN": -50.4, "PBEsol": -52.7, "LDA": -39.5, "HSE06": -62.7, "RPA@r²SCAN": -39.3}, {"member": "n = 1 (Zr29Ta2CaO64)", "r²SCAN+rVV10": -32.0, "r²SCAN": -47.5, "PBEsol": -50.1, "LDA": -37.4, "HSE06": -58.9}, {"member": "n = 2 (Zr26Ta4Ca2O64)", "r²SCAN+rVV10": -46.5, "r²SCAN": -60.8, "PBEsol": -63.3, "LDA": -51.1, "HSE06": -71.9}], "agreement": {"margin": 2.0, "all methods": {"on_each_member's_sign": {"agree": 3, "disagree": 0}, "on_each_pair's_order": {"agree": 3, "disagree": 0}}, "r²SCAN against r²SCAN+rVV10": {"on_each_member's_sign": {"agree": 3, "disagree": 0}, "on_each_pair's_order": {"agree": 3, "disagree": 0}, "mean_difference": -15.3, "mean_absolute_difference_as_percent_of_the_mean_size": 40.8, "mean_absolute_difference_in_changes_between_members_as_percent_of_their_mean_size": 13.1}, "PBEsol against r²SCAN+rVV10": {"on_each_member's_sign": {"agree": 3, "disagree": 0}, "on_each_pair's_order": {"agree": 3, "disagree": 0}, "mean_difference": -17.8, "mean_absolute_difference_as_percent_of_the_mean_size": 47.4, "mean_absolute_difference_in_changes_between_members_as_percent_of_their_mean_size": 11.7}, "LDA against r²SCAN+rVV10": {"on_each_member's_sign": {"agree": 3, "disagree": 0}, "on_each_pair's_order": {"agree": 3, "disagree": 0}, "mean_difference": -5.1, "mean_absolute_difference_as_percent_of_the_mean_size": 13.6, "mean_absolute_difference_in_changes_between_members_as_percent_of_their_mean_size": 5.5}, "HSE06 against r²SCAN+rVV10": {"on_each_member's_sign": {"agree": 3, "disagree": 0}, "on_each_pair's_order": {"agree": 3, "disagree": 0}, "mean_difference": -26.9, "mean_absolute_difference_as_percent_of_the_mean_size": 71.7, "mean_absolute_difference_in_changes_between_members_as_percent_of_their_mean_size": 21.4}}}, {"quantity": "the tetragonal (P4₂/nmc) phase's energy over the polar phase's, in meV per formula unit", "methods_and_checks": ["DFT, from structures that the learned potential PET-MAD proposed. Each semilocal functional has its own relaxations, and any other method is a single point on those of r²SCAN+rVV10. The nearest checks against measurements follow, for r²SCAN+rVV10. The tetragonal phase's energy over the monoclinic's at 0 K, against the heats of that change in hot HfO2 and ZrO2: 28% too high on 2 values (mark 30%); the change is 98% off. This missed our marks. Whether the dopants with which one lab found a high remanent polarisation (Y, La, Sr, Ba, Nd, Sm and Er) favour polar over monoclinic HfO2, at 6.25%, more than those with a low one (Al, Ga, In, Mg, Co and Ni): 42 of 42 pairs go the right way. This met our marks. The order within either group wasn't tested. Which way HfO2's phases move with more Y, Sr, Ba, Mg or Ce, against experiment: 5 of 6 go the right way. This met our marks. The wrong one is Mg's."], "members": [{"member": "n = 0 (Zr32O64)", "r²SCAN+rVV10": 26.8, "r²SCAN": 30.4, "PBEsol": 26.0, "LDA": 10.1, "HSE06": 31.7, "RPA@r²SCAN": 24.3}, {"member": "n = 1 (Zr29Ta2CaO64)", "r²SCAN+rVV10": 23.9, "r²SCAN": 26.7, "PBEsol": 23.9, "LDA": 2.5, "HSE06": 28.5}, {"member": "n = 2 (Zr26Ta4Ca2O64)", "note": "Its own record lists a doubt. Of the Hf and Zr that could have eight bonds in the tetragonal cell, fewer keep them in r²SCAN (35%) than in r²SCAN+rVV10 (88%). So that cell has distorted there, and part of the difference between the functionals is one of structure.", "r²SCAN+rVV10": 20.7, "PBEsol": 21.1, "LDA": 7.5, "HSE06": 25.1}]}, {"quantity": "the polar phase's gap, in eV", "methods_and_checks": ["DFT, from structures that the learned potential PET-MAD proposed. Each semilocal functional has its own relaxations, and any other method is a single point on those of r²SCAN+rVV10. The gap counts a defect's level. The nearest checks against measurements follow. The HSE06 gap, against a film of Hf0.5Zr0.5O2: 6% too high on 1 value (mark 10%). This met our marks."], "members": [{"member": "n = 0 (Zr32O64)", "r²SCAN+rVV10": 4.4, "r²SCAN": 4.4, "PBEsol": 3.87, "LDA": 3.9, "HSE06": 5.52, "G₀W₀@r²SCAN": 5.76}, {"member": "n = 1 (Zr29Ta2CaO64)", "r²SCAN+rVV10": 4.13, "r²SCAN": 4.13, "PBEsol": 3.62, "LDA": 3.62, "HSE06": 5.24}, {"member": "n = 2 (Zr26Ta4Ca2O64)", "r²SCAN+rVV10": 4.06, "r²SCAN": 4.08, "PBEsol": 3.57, "LDA": 3.56, "HSE06": 5.17}], "agreement": {"margin": 0.03, "all methods": {"on_each_member's_sign": {"agree": 3, "disagree": 0}, "on_each_pair's_order": {"agree": 3, "disagree": 0}}, "r²SCAN against r²SCAN+rVV10": {"on_each_member's_sign": {"agree": 3, "disagree": 0}, "on_each_pair's_order": {"agree": 3, "disagree": 0}, "mean_difference": 0.00667, "mean_absolute_difference_as_percent_of_the_mean_size": 0.2, "mean_absolute_difference_in_changes_between_members_as_percent_of_their_mean_size": 5.9}, "PBEsol against r²SCAN+rVV10": {"on_each_member's_sign": {"agree": 3, "disagree": 0}, "on_each_pair's_order": {"agree": 3, "disagree": 0}, "mean_difference": -0.51, "mean_absolute_difference_as_percent_of_the_mean_size": 12.2, "mean_absolute_difference_in_changes_between_members_as_percent_of_their_mean_size": 11.8}, "LDA against r²SCAN+rVV10": {"on_each_member's_sign": {"agree": 3, "disagree": 0}, "on_each_pair's_order": {"agree": 3, "disagree": 0}, "mean_difference": -0.503, "mean_absolute_difference_as_percent_of_the_mean_size": 12.0, "mean_absolute_difference_in_changes_between_members_as_percent_of_their_mean_size": 2.9}, "HSE06 against r²SCAN+rVV10": {"on_each_member's_sign": {"agree": 3, "disagree": 0}, "on_each_pair's_order": {"agree": 3, "disagree": 0}, "mean_difference": 1.11, "mean_absolute_difference_as_percent_of_the_mean_size": 26.5, "mean_absolute_difference_in_changes_between_members_as_percent_of_their_mean_size": 2.9}}}, {"quantity": "the barrier to uniform reversal by the tetragonal structure, in meV per formula unit", "methods_and_checks": ["DFT, from structures that the learned potential PET-MAD proposed. Each semilocal functional has its own relaxations, and any other method is a single point on those of r²SCAN+rVV10. A barrier is its top over the starting state, so it leaves out the larger climb from any lower structure on the way. Barriers have no measured values. The nearest checks against measurements follow, for r²SCAN+rVV10. The steepest slope of a uniform reversal's energy against its polarisation, on the route where it's least, against the coercive fields along c of (111) HfO2 films with Ce, Y or Zr: 7.7 times as large on 5 values (mark 50%). This missed our marks. Films switch by nuclei and moving walls."], "members": [{"member": "n = 0 (Zr32O64)", "r²SCAN+rVV10": 42.2, "r²SCAN": 40.8, "PBEsol": 41.5, "LDA": 39.0, "HSE06": 41.1, "RPA@r²SCAN": 45.6}, {"member": "n = 1 (Zr29Ta2CaO64)", "note": "Its own record lists a doubt. In LDA the band by the tetragonal structure settled on another way than in r²SCAN+rVV10, so its top (42.1 meV per formula unit) isn't counted as this route's barrier.", "r²SCAN+rVV10": 41.0, "r²SCAN": 39.6, "PBEsol": 40.8, "HSE06": 39.3}, {"member": "n = 2 (Zr26Ta4Ca2O64)", "r²SCAN+rVV10": 33.9, "r²SCAN": 33.1, "PBEsol": 34.9, "LDA": 34.7, "HSE06": 32.0}], "agreement": {"margin": 2.0, "all methods": {"on_each_member's_sign": {"agree": 3, "disagree": 0}, "on_each_pair's_order": {"agree": 2, "disagree": 0, "too_close_to_tell": 1}}, "r²SCAN against r²SCAN+rVV10": {"on_each_member's_sign": {"agree": 3, "disagree": 0}, "on_each_pair's_order": {"agree": 2, "disagree": 0, "too_close_to_tell": 1}, "mean_difference": -1.2, "mean_absolute_difference_as_percent_of_the_mean_size": 3.1, "mean_absolute_difference_in_changes_between_members_as_percent_of_their_mean_size": 7.2}, "PBEsol against r²SCAN+rVV10": {"on_each_member's_sign": {"agree": 3, "disagree": 0}, "on_each_pair's_order": {"agree": 2, "disagree": 0, "too_close_to_tell": 1}, "mean_difference": 0.0333, "mean_absolute_difference_as_percent_of_the_mean_size": 1.6, "mean_absolute_difference_in_changes_between_members_as_percent_of_their_mean_size": 20.5}, "HSE06 against r²SCAN+rVV10": {"on_each_member's_sign": {"agree": 3, "disagree": 0}, "on_each_pair's_order": {"agree": 2, "disagree": 0, "too_close_to_tell": 1}, "mean_difference": -1.57, "mean_absolute_difference_as_percent_of_the_mean_size": 4.0, "mean_absolute_difference_in_changes_between_members_as_percent_of_their_mean_size": 9.6}, "LDA against r²SCAN+rVV10": {"on_each_member's_sign": {"agree": 2, "disagree": 0}, "on_each_pair's_order": {"agree": 1, "disagree": 0}, "mean_difference": -1.2, "mean_absolute_difference_as_percent_of_the_mean_size": 5.3, "mean_absolute_difference_in_changes_between_members_as_percent_of_their_mean_size": 48.2}}}, {"quantity": "the barrier to uniform reversal across the cation planes, in meV per formula unit", "methods_and_checks": ["DFT, from structures that the learned potential PET-MAD proposed. Each semilocal functional has its own relaxations, and any other method is a single point on those of r²SCAN+rVV10. A barrier is its top over the starting state, so it leaves out the larger climb from any lower structure on the way. Barriers have no measured values. The nearest checks against measurements follow, for r²SCAN+rVV10. The steepest slope of a uniform reversal's energy against its polarisation, on the route where it's least, against the coercive fields along c of (111) HfO2 films with Ce, Y or Zr: 7.7 times as large on 5 values (mark 50%). This missed our marks. Films switch by nuclei and moving walls."], "members": [{"member": "n = 0 (Zr32O64)", "r²SCAN+rVV10": 129.1, "r²SCAN": 142.4, "PBEsol": 134.8, "LDA": 130.7, "HSE06": 163.8, "RPA@r²SCAN": 144.0}, {"member": "n = 1 (Zr29Ta2CaO64)", "r²SCAN+rVV10": 129.7, "r²SCAN": 141.7, "PBEsol": 133.5, "LDA": 130.7, "HSE06": 162.2}, {"member": "n = 2 (Zr26Ta4Ca2O64)", "r²SCAN+rVV10": 129.5, "r²SCAN": 140.9, "PBEsol": 130.8, "LDA": 128.7, "HSE06": 159.1}], "agreement": {"margin": 2.0, "all methods": {"on_each_member's_sign": {"agree": 3, "disagree": 0}, "on_each_pair's_order": {"agree": 0, "disagree": 0, "too_close_to_tell": 3}}, "r²SCAN against r²SCAN+rVV10": {"on_each_member's_sign": {"agree": 3, "disagree": 0}, "on_each_pair's_order": {"agree": 0, "disagree": 0, "too_close_to_tell": 3}, "mean_difference": 12.2, "mean_absolute_difference_as_percent_of_the_mean_size": 9.5, "mean_absolute_difference_in_changes_between_members_as_percent_of_their_mean_size": null}, "PBEsol against r²SCAN+rVV10": {"on_each_member's_sign": {"agree": 3, "disagree": 0}, "on_each_pair's_order": {"agree": 0, "disagree": 0, "too_close_to_tell": 3}, "mean_difference": 3.6, "mean_absolute_difference_as_percent_of_the_mean_size": 2.8, "mean_absolute_difference_in_changes_between_members_as_percent_of_their_mean_size": null}, "LDA against r²SCAN+rVV10": {"on_each_member's_sign": {"agree": 3, "disagree": 0}, "on_each_pair's_order": {"agree": 0, "disagree": 0, "too_close_to_tell": 3}, "mean_difference": 0.6, "mean_absolute_difference_as_percent_of_the_mean_size": 0.9, "mean_absolute_difference_in_changes_between_members_as_percent_of_their_mean_size": null}, "HSE06 against r²SCAN+rVV10": {"on_each_member's_sign": {"agree": 3, "disagree": 0}, "on_each_pair's_order": {"agree": 0, "disagree": 0, "too_close_to_tell": 3}, "mean_difference": 32.3, "mean_absolute_difference_as_percent_of_the_mean_size": 24.9, "mean_absolute_difference_in_changes_between_members_as_percent_of_their_mean_size": null}}}, {"quantity": "the barrier on the lowest free path found, in meV per formula unit", "methods_and_checks": ["DFT, from structures that the learned potential PET-MAD proposed. Each semilocal functional has its own relaxations, and any other method is a single point on those of r²SCAN+rVV10. A barrier is its top over the starting state, so it leaves out the larger climb from any lower structure on the way. On a free path the rows of atoms needn't reverse in step, so its barrier depends on the cell's size. The main method is r²SCAN+rVV10. The other methods have only the saddle that is highest in the main one. Barriers have no measured values. The nearest checks against measurements follow, for r²SCAN+rVV10. The steepest slope of a uniform reversal's energy against its polarisation, on the route where it's least, against the coercive fields along c of (111) HfO2 films with Ce, Y or Zr: 7.7 times as large on 5 values (mark 50%). This missed our marks. Films switch by nuclei and moving walls."], "members": [{"member": "n = 0 (Zr32O64)", "note": "Its rows are in step at its top.", "r²SCAN+rVV10": 42.2, "r²SCAN": 40.8, "PBEsol": 41.6, "LDA": 38.3, "HSE06": 40.9}, {"member": "n = 1 (Zr29Ta2CaO64)", "r²SCAN+rVV10": 34.6, "r²SCAN": 33.0, "PBEsol": 34.4, "LDA": 29.9, "HSE06": 33.0}, {"member": "n = 2 (Zr26Ta4Ca2O64)", "note": "Its own record lists a doubt. In LDA no saddle was found near the free path's top, so it has no value there.", "r²SCAN+rVV10": 23.5, "r²SCAN": 24.4, "PBEsol": 24.2, "HSE06": 24.9}], "agreement": {"margin": 2.0, "all methods": {"on_each_member's_sign": {"agree": 3, "disagree": 0}, "on_each_pair's_order": {"agree": 3, "disagree": 0}}, "r²SCAN against r²SCAN+rVV10": {"on_each_member's_sign": {"agree": 3, "disagree": 0}, "on_each_pair's_order": {"agree": 3, "disagree": 0}, "mean_difference": -0.7, "mean_absolute_difference_as_percent_of_the_mean_size": 3.9, "mean_absolute_difference_in_changes_between_members_as_percent_of_their_mean_size": 13.4}, "PBEsol against r²SCAN+rVV10": {"on_each_member's_sign": {"agree": 3, "disagree": 0}, "on_each_pair's_order": {"agree": 3, "disagree": 0}, "mean_difference": -0.0333, "mean_absolute_difference_as_percent_of_the_mean_size": 1.5, "mean_absolute_difference_in_changes_between_members_as_percent_of_their_mean_size": 7.0}, "HSE06 against r²SCAN+rVV10": {"on_each_member's_sign": {"agree": 3, "disagree": 0}, "on_each_pair's_order": {"agree": 3, "disagree": 0}, "mean_difference": -0.5, "mean_absolute_difference_as_percent_of_the_mean_size": 4.3, "mean_absolute_difference_in_changes_between_members_as_percent_of_their_mean_size": 16.0}, "LDA against r²SCAN+rVV10": {"on_each_member's_sign": {"agree": 2, "disagree": 0}, "on_each_pair's_order": {"agree": 1, "disagree": 0}, "mean_difference": -4.3, "mean_absolute_difference_as_percent_of_the_mean_size": 11.2, "mean_absolute_difference_in_changes_between_members_as_percent_of_their_mean_size": 10.5}}}, {"quantity": "the polarisation that reverses by the tetragonal structure, in μC/cm²", "methods_and_checks": ["DFT, from structures that the learned potential PET-MAD proposed. Each semilocal functional has its own relaxations, and any other method is a single point on those of r²SCAN+rVV10. The nearest checks against measurements follow, for r²SCAN+rVV10. The polarisation by the tetragonal route, against spontaneous ones inferred from Y-doped HfO2 films: 12% off on 3 values (mark 20%). This met our marks. That polarisation, against √3 times the remanent one of (111) HfO2 films with Ce, Y or Zr: 2.1 times as large on 5 values (mark 20%); the changes are 46% off; 2 of 2 go the right way. This missed our marks. A remanent value counts only the part of a film that is polar and switches."], "members": [{"member": "n = 0 (Zr32O64)", "r²SCAN+rVV10": 53.7, "r²SCAN": 51.7, "PBEsol": 54.5, "LDA": 56.4}, {"member": "n = 1 (Zr29Ta2CaO64)", "r²SCAN+rVV10": 53.8, "r²SCAN": 51.6, "PBEsol": 54.5, "LDA": 56.7}, {"member": "n = 2 (Zr26Ta4Ca2O64)", "r²SCAN+rVV10": 51.5, "r²SCAN": 49.2, "PBEsol": 52.3, "LDA": 54.6}], "agreement": {"margin": 0.3, "all methods": {"on_each_member's_sign": {"agree": 3, "disagree": 0}, "on_each_pair's_order": {"agree": 2, "disagree": 0, "too_close_to_tell": 1}}, "r²SCAN against r²SCAN+rVV10": {"on_each_member's_sign": {"agree": 3, "disagree": 0}, "on_each_pair's_order": {"agree": 2, "disagree": 0, "too_close_to_tell": 1}, "mean_difference": -2.17, "mean_absolute_difference_as_percent_of_the_mean_size": 4.1, "mean_absolute_difference_in_changes_between_members_as_percent_of_their_mean_size": 13.0}, "PBEsol against r²SCAN+rVV10": {"on_each_member's_sign": {"agree": 3, "disagree": 0}, "on_each_pair's_order": {"agree": 2, "disagree": 0, "too_close_to_tell": 1}, "mean_difference": 0.767, "mean_absolute_difference_as_percent_of_the_mean_size": 1.4, "mean_absolute_difference_in_changes_between_members_as_percent_of_their_mean_size": 4.3}, "LDA against r²SCAN+rVV10": {"on_each_member's_sign": {"agree": 3, "disagree": 0}, "on_each_pair's_order": {"agree": 2, "disagree": 0, "too_close_to_tell": 1}, "mean_difference": 2.9, "mean_absolute_difference_as_percent_of_the_mean_size": 5.5}}}, {"quantity": "the polarisation that reverses across the cation planes, in μC/cm²", "methods_and_checks": ["DFT, from structures that the learned potential PET-MAD proposed. Each semilocal functional has its own relaxations, and any other method is a single point on those of r²SCAN+rVV10. The nearest checks against measurements follow, for r²SCAN+rVV10. The polarisation by the tetragonal route, against spontaneous ones inferred from Y-doped HfO2 films: 12% off on 3 values (mark 20%). This met our marks. That polarisation, against √3 times the remanent one of (111) HfO2 films with Ce, Y or Zr: 2.1 times as large on 5 values (mark 20%); the changes are 46% off; 2 of 2 go the right way. This missed our marks. A remanent value counts only the part of a film that is polar and switches."], "members": [{"member": "n = 0 (Zr32O64)", "r²SCAN+rVV10": 66.5, "r²SCAN": 67.8, "PBEsol": 66.2, "LDA": 66.1}, {"member": "n = 1 (Zr29Ta2CaO64)", "r²SCAN+rVV10": 66.5, "r²SCAN": 68.0, "PBEsol": 66.3, "LDA": 66.1}, {"member": "n = 2 (Zr26Ta4Ca2O64)", "r²SCAN+rVV10": 68.9, "r²SCAN": 70.4, "PBEsol": 68.7, "LDA": 68.5}], "agreement": {"margin": 0.3, "all methods": {"on_each_member's_sign": {"agree": 3, "disagree": 0}, "on_each_pair's_order": {"agree": 2, "disagree": 0, "too_close_to_tell": 1}}, "r²SCAN against r²SCAN+rVV10": {"on_each_member's_sign": {"agree": 3, "disagree": 0}, "on_each_pair's_order": {"agree": 2, "disagree": 0, "too_close_to_tell": 1}, "mean_difference": 1.43, "mean_absolute_difference_as_percent_of_the_mean_size": 2.1, "mean_absolute_difference_in_changes_between_members_as_percent_of_their_mean_size": 8.3}, "PBEsol against r²SCAN+rVV10": {"on_each_member's_sign": {"agree": 3, "disagree": 0}, "on_each_pair's_order": {"agree": 2, "disagree": 0, "too_close_to_tell": 1}, "mean_difference": -0.233, "mean_absolute_difference_as_percent_of_the_mean_size": 0.3, "mean_absolute_difference_in_changes_between_members_as_percent_of_their_mean_size": 4.2}, "LDA against r²SCAN+rVV10": {"on_each_member's_sign": {"agree": 3, "disagree": 0}, "on_each_pair's_order": {"agree": 2, "disagree": 0, "too_close_to_tell": 1}, "mean_difference": -0.4, "mean_absolute_difference_as_percent_of_the_mean_size": 0.6, "mean_absolute_difference_in_changes_between_members_as_percent_of_their_mean_size": 0.0}}}]}